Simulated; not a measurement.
{"formula": "ZrSiTe", "space_group": "P4/nmm", "property": "phonon-limited electrical resistivity", "method": {"name": "Harmonic phonons and their coupling to the electrons by linear response in r²SCAN, without spin–orbit coupling, and then the Boltzmann equation, whose result our own script scales to the converged plasma energy", "program": "dft", "known_error": "In our tests it gave 0.35 to 1.6 times the measured resistivities of 37 compounds, and typically 0.85 times."}, "notes": ["The mesh of phonons stands for a supercell 11 Å wide. The electrons' smearing of 0.4 eV, with which the phonons were calculated, can hide a weak charge-density wave. For the sums over the Fermi surface, the phonons and their coupling were interpolated onto a much denser mesh.", "The resistivity that is given without an axis is the inverse of the conductivity's mean over directions, the mean free path is a mean too, and the plasma energy a root mean square.", "In our tests on 20 superconductors, λ in r²SCAN was typically 1.5 times the value inferred from experiment."], "caution": "Some of these results are doubtful; see the notes after them.", "values": {"resistivity_300K_microohm_cm": 19, "resistivity_by_axis_300K_microohm_cm": {"a": 13, "c": 160}, "resistivity_rise_300K_percent_per_K": 0.39, "resistivity_77K_microohm_cm": 2.0, "resistivity_of_8nm_wire_along_best_of_three_axes_300K_microohm_cm": 35, "current_weighted_mean_free_path_300K_nm": 15, "drude_lifetime_300K_fs": 21, "electronic_thermal_conductivity_by_wiedemann_franz_300K_W_per_m_K": 38, "plasma_energy_eV": 3.5, "plasma_energy_by_axis_eV": {"a": 4.2, "c": 1.1}, "root_mean_square_fermi_speed_1e6_m_per_s": 0.7, "states_of_both_spins_at_fermi_level_per_eV_per_atom": 0.22, "electron_phonon_coupling_lambda": 0.2, "transport_electron_phonon_coupling": 0.22, "phonon_energy_below_which_half_of_the_transport_coupling_lies_meV": 27, "phonon_energy_below_which_half_of_the_resistivity_at_77K_lies_meV": 15}, "structure": {"origin_choice": 2, "cell": {"a": 3.683, "c": 9.877}, "sites": [["Zr", "2c", 0.25, 0.25, 0.2156], ["Si", "2a", 0.75, 0.25, 0], ["Te", "2c", 0.25, 0.25, 0.6485]], "relaxed_in": "r²SCAN+rVV10", "starting_structure": "a measured one from the Crystallography Open Database"}, "ground_state": {"method": "r²SCAN+rVV10", "program": "dft", "energy_above_hull_meV_per_atom": 0, "magnetic_order": "none"}, "notes_on_the_results": {"notes": ["A separate calculation in PBEsol, with spin–orbit coupling, gave 30 μΩ cm at 300 K, so either value may be well off.", "The values aren't for the structure given, but for the one to which it relaxes again in r²SCAN without dispersion forces, where its volume is 4.2% larger, its cell's proportions change by 4% and its atoms move by up to 0.11 Å.", "In μΩ cm, the resistivity is 1207 times the transport coupling, λ_tr, over the square of the plasma energy in eV, times 0.91 for how fully 300 K excites the phonons, and times 0.95 for the rest: the current favours the states that scatter least, and the bands change within kT of the Fermi level. The rise with temperature and the value at 77 K are by Ziman's formula, which at 77 K lay 10 to 80% above the full Boltzmann equation in our tests.", "The wire is a square one along a, the best of three directions at right angles, whose walls scatter every electron diffusely. Wires in other directions may differ: in our two tests on cubic metals, they gave up to 7% more in NiAl, and about twice as much in ReO₃.", "The mean free path isn't scaled to the converged plasma energy, and its convergence with the mesh for the Fermi surface wasn't checked. With an eighth of the points on the mesh for the Fermi surface, the resistivity comes out 2% lower, and changes by up to 2% along single directions, and the wire's differs by under 1%. The full mesh's density of states is within 3% of the converged one. The phonons' own mesh wasn't refined. At q = (0.5, 0, 0), q = (0.5, 0, 0.5), q = (0.5, 0.5, 0) and q = (0.5, 0.5, 0.5) in the reciprocal axes of the cell that is given, where a distortion would double the primitive cell, the phonons are merely interpolated, so an instability there could be missed."]}, "run_times": {"this_property": ["r²SCAN single point (6 atoms, 72 k-points): 5 s on 4 vCPUs (Intel Xeon Platinum 8488C).", "r²SCAN relaxation, 2 runs (6 atoms): 18 s (294 k-points, 7 steps) and 29 s (726 k-points, 6 steps) on 4 vCPUs (Intel Xeon).", "r²SCAN DFPT electron–phonon coupling with its ground state, Boltzmann resistivity and Eliashberg equations (6 atoms, 486 k-points, 18-point q-mesh, 9,216-point fine k- and q-mesh): 9.8 min on 60 vCPUs (Intel Xeon).", "Together these used 9.8 vCPU-hours."]}}